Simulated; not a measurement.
{"series": "Substitutes for As, and its vacancy, at the 30° Shockley partial (As core) in AlAs", "what_changes": "the defect", "about": "These values are gathered from the members' own records, and the series may have further members that aren't given here. A pair of members is compared in the methods that have both. The methods disagree on it if two put it in opposite orders, each by more than any stated margin, and it's otherwise too close to tell if one is within that margin. Signs are counted likewise. A percentage is null where the mean size is within the margin. Agreement between methods doesn't show that they're right.", "quantities": [{"quantity": "the binding energy at the best place found, with the Fermi level at mid-gap unless a note says otherwise, in eV (positive for attraction)", "methods_and_checks": ["Plane-wave PAW DFT, on periodic arrays of dislocations 1 to 4 nm apart. r²SCAN relaxed the structures, and the other methods are single points. This kind of calculation missed its small check against measurements. In Si, r²SCAN binds neutral O 44% and neutral B 90% more strongly than measured, and neutral Au 53% more weakly, though measurements average over sites. A weaker check of sites, mostly against images of nitride alloys, passed with 9 of 10: in eight cases in GaN, AlN and diamond (four from one experiment) r²SCAN puts the solute on the observed side of the core, as its size alone would, and in GaN it picks the dislocation that gathers more Al, but not the one that gathers more Mg. Binding energies in other hosts, and the charge levels, are unchecked."], "members": [{"member": "vacancy", "note": "Its charge is −1 at the core and +1 in the perfect crystal. Its record lists doubts.", "r²SCAN": 2.11, "HSE06": 1.91, "dielectric-dependent r²SCAN hybrid": 2.04}, {"member": "C", "note": "Its charge is −1 at the core and −1 in the perfect crystal. Its record lists doubts.", "dielectric-dependent r²SCAN hybrid": 0.66}, {"member": "N", "note": "Its charge is −2 at the core and 0 in the perfect crystal. Its record lists doubts."}, {"member": "O", "note": "Its charge is −1 at the core and +1 in the perfect crystal. Its record lists doubts.", "r²SCAN": 2.27, "HSE06": 2.02, "dielectric-dependent r²SCAN hybrid": 2.22}, {"member": "Al", "r²SCAN": 1.85, "HSE06": 1.87, "dielectric-dependent r²SCAN hybrid": 1.87}, {"member": "Si", "note": "Its charge is −1 at the core and −1 in the perfect crystal. Its record lists doubts.", "r²SCAN": 0.9, "HSE06": 0.89, "dielectric-dependent r²SCAN hybrid": 0.94}, {"member": "P", "r²SCAN": 0.1, "HSE06": 0.11, "dielectric-dependent r²SCAN hybrid": 0.11}, {"member": "S", "note": "Its charge is −1 at the core and +1 in the perfect crystal. Its record lists doubts.", "r²SCAN": 1.24, "HSE06": 0.95, "dielectric-dependent r²SCAN hybrid": 1.18}, {"member": "Ga", "note": "Its charge is −1 at the core and 0 in the perfect crystal. Its record lists doubts.", "r²SCAN": 1.69, "HSE06": 1.63, "dielectric-dependent r²SCAN hybrid": 1.71}, {"member": "Ge", "note": "Its charge is −1 at the core and −1 in the perfect crystal. Its record lists doubts.", "r²SCAN": 0.87, "HSE06": 0.87, "dielectric-dependent r²SCAN hybrid": 0.9}, {"member": "Se", "note": "Its charge is −1 at the core and +1 in the perfect crystal. Its record lists doubts.", "r²SCAN": 0.97, "HSE06": 0.68, "dielectric-dependent r²SCAN hybrid": 0.9}, {"member": "In", "r²SCAN": 1.77, "HSE06": 1.77, "dielectric-dependent r²SCAN hybrid": 1.77}, {"member": "Sb", "r²SCAN": 0.37, "HSE06": 0.35, "dielectric-dependent r²SCAN hybrid": 0.37}, {"member": "Te", "note": "Its charge is −1 at the core and +1 in the perfect crystal. Its record lists doubts."}, {"member": "Bi", "r²SCAN": 0.54, "HSE06": 0.49, "dielectric-dependent r²SCAN hybrid": 0.52}]}]}